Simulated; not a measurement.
{"formula": "Li4PdSnO6", "space_group": "C2", "property": "band gap under pressure", "method": {"name": "r²SCAN, from cells of slightly less and more volume with the shape and atoms relaxed, at 0 K", "program": "dft", "known_error": "In our tests of r²SCAN on nine mostly stiff crystals without moments, the gap's dE/d ln V was on average 1.0 eV from the measured one and its dE/dP 7 meV per GPa, though a soft crystal's error per GPa can be many times that."}, "notes": ["The slopes leave out spin–orbit coupling, which can change them.", "The remaining notes are on the crystal's structure and ground state.", "The gap of an oxide of Zn, Cd, In or tetravalent Sn in r²SCAN is often half the real one."], "caution": "Some of these results are doubtful; see the notes after them.", "structure": {"cell": {"a": 5.19, "b": 9.042, "c": 5.132, "beta": 109.05}, "sites": [["Li", "2a", 0, 0, 0], ["Li", "2a", 0, 0.3082, 0], ["Li", "2a", 0, 0.6288, 0], ["Li", "2b", 0, 0.4755, 0.5], ["Pd", "2b", 0, 0.1427, 0.5], ["Sn", "2b", 0, 0.8102, 0.5], ["O", "4c", 0.2275, 0.9797, 0.7379], ["O", "4c", 0.2444, 0.149, 0.2659], ["O", "4c", 0.2432, 0.2983, 0.7339]], "relaxed_in": "r²SCAN", "starting_structure": "a calculated one from the Open Quantum Materials Database"}, "values": {"gap_slope_with_pressure_meV_per_GPa": 1.8, "gap_slope_with_log_volume_eV": -0.18, "least_direct_gap_slope_with_log_volume_eV": -0.76, "hydrostatic_bulk_modulus_GPa": 103}, "ground_state": {"method": "r²SCAN", "program": "dft", "energy_above_hull_meV_per_atom": 0, "band_gap_eV": 2.3, "band_gap_with_spin_orbit_eV": 2.29, "magnetic_order": "none"}, "notes_on_the_results": {"notes": ["With 2% less and more volume (steps of 0.02 in ln V), and the shape and atoms relaxed, the pressure changes by +2.16 and −1.98 GPa, which is a bulk modulus of 103 GPa. Each 1% of volume changes a by 0.25%, b by 0.32% and c by 0.39%, and the angles too.", "The r²SCAN gap changes by +4 meV when squeezed and by −4 meV when stretched, so dE/d ln V is −0.18 eV and dE/dP is 1.8 meV per GPa.", "The least direct gap changes by +15 meV when squeezed and by −15 meV when stretched, so its dE/d ln V is −0.76 eV and its dE/dP is 7.4 meV per GPa.", "A slope of under 1 eV in the volume is within the method's error, so even its sign is unsure."]}, "run_times": {"this_property": ["r²SCAN relaxation in a fixed cell, 7 runs (12 atoms, 336 k-points): from 7 s (1 step) to 34 s (5 steps) on 16 vCPUs, summing to 2.8 min.", "r²SCAN single point with band energies, 3 runs (12 atoms, 100 k-points): from 32 s (bands at 81 k-points) to 34 s (bands at 78 k-points) on 4 vCPUs (Intel Xeon), summing to 1.7 min.", "Together these used 51 vCPU-minutes."]}}